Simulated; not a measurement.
{"film": "amorphous Ga–Zn oxide (Ga:Zn = 1:2)", "defect": "an oxygen vacancy", "method": "Plane-wave PAW DFT in VASP 6.6.1, with the potentials In_d, Ga_d_GW, Zn, O and H, at 450 eV, in a periodic amorphous cell of about 72 metal atoms, made self-consistent at the one k-point (¼, ¼, ¼). Each run begins with a rough one in PBEsol, which in a charged cell gives a BRMIX warning, as it starts from neutral atoms. Every run is a single point at a structure that r²SCAN relaxed in our DFT code, in a cell that a learned potential had quenched. A defect's structure is a minimum from a search about one site. It needn't be the lowest there, nor its charge the stable one. The cell has one defect for about 100 O, and a uniform background cancels any charge. Its O are matched to the perfect film's by the least movement, which also names any vacant site, and a distance from the defect is from the nearest of that site and its H. r²SCAN and LAK are meta-GGAs, and HSE06 is a screened hybrid. A hyperfine coupling, as ESR or ENDOR sees it, is between the cell's one unpaired electron and a nucleus, with the atoms at rest, scalar relativity and no spin–orbit coupling. It has an isotropic (Fermi contact) part and a dipolar one, and its principal values include both. The core's polarisation is included for O, and left out for the metals. The nuclear g-factors are 5.586 for ¹H, −0.758 for ¹⁷O, 1.231 for ¹¹⁵In, 1.344 for ⁶⁹Ga and 0.350 for ⁶⁷Zn, from PySCF's table. An atom's spin is that within its own sphere, so the atoms' spins add up to less than one, and H's small sphere holds only about 37% of a neutral H atom's. The spread is the share of the atoms over which the spin lies, by the participation ratio of their spins' sizes. The pattern's standard deviation is that in field of all the ESR lines together, resolved splittings included, from the couplings of all the cell's In, Ga and H, taken as those isotopes, over all directions, at a g of 2 and in a much greater field. It isn't one line's width, and where one nucleus gives most of it, ESR may see separate lines. In, Ga and Zn count as bonded to O within 2.65, 2.35 and 2.5 Å, and to H within 2.45, 2.2 and 2.25, and H to O within 1.3.", "film's_making": "The film is modelled by 7 cubic, periodic and stoichiometric cells of 156 atoms, with no surface and no hydrogen of their own. A learned potential cooled each from a melt, at 30 K/ps from 1,900 to 700 K, at no pressure. Most compositions were cooled more slowly, but those like this one then tend to crystallise. 1 more of this film's cells was dropped for beginning to crystallise. r²SCAN relaxed the cells to zero pressure, though a cube keeps a shear stress of about 1 GPa, and aged them: it put a vacancy (neutral, and +2) or a proton at each O, or a hydride beside each metal atom, relaxed, undid that and relaxed again, and kept any form that was over 0.04 eV lower with no O–O or metal–metal bond. A wider search can still find lower ones. A sputtered or ALD film isn't made so, and its structure may differ.", "known_errors": "Such a form is almost never the stable one, and many sites have none. Of about 2,100, 99% lay over the mean of the two neighbouring charges in HSE06, and a neutral H atom by 1.7 to 3.2 eV. In eight small radicals in r²SCAN, each element's largest principal values were on average within 3% of those of PySCF with all electrons. In another, whose spin lies in a p orbital of O, r²SCAN's isotropic part there was 50% too large, and HSE06's 4%. At a Zn with spin in its d shell, the core's term that is left out can exceed the isotropic coupling. In six defects' cells in r²SCAN, four k-points moved the largest isotropic coupling by at most 3%, though in three the gap closed, so a larger cell, which wasn't tried, might not hold the electron so. LAK's and HSE06's values are at r²SCAN's structure, and would differ at their own. No second code has repeated a film.", "lab_check": "Against the largest principal values at ten nuclei, of interstitial Zn in ZnSe, H in CaF₂, muonium in MgO and the radicals ZnH, GaO and InO, HSE06's median miss was 5%, with eight within 30%, which passes our bars of 15% and three quarters. r²SCAN's was 5%, and LAK's 6%. But the only Ga and In among them, in GaO and InO, were 46 and 68% too small in HSE06, 30 and 44% in r²SCAN, and 10 and 12% in LAK. We found no measured coupling of a vacancy, or in a film.", "series": "Hyperfine couplings: oxygen vacancies in amorphous Ga–Zn oxide (Ga:Zn = 1:2)", "cell": {"name": "cell 5, site 138", "atoms_with_no_defect": "Ga24 Zn48 O84", "side_Å": 12.67, "film's_density_g/cm³": 5.14}, "charge": "+1", "metals_about_the_vacant_site_in_the_perfect_film": "GaZn3", "atoms_within_4_Å_of_the_defect_or_described_below,_by_their_numbers_in_this_cell,_xyz_in_Å": "the vacant site: 0.00 0.00 0.00; Ga 2: -1.64 0.52 -0.96; Zn 27: 1.85 0.34 -0.92; Zn 30: 0.34 1.94 1.20; Zn 66: 0.17 -1.26 2.00; O 122: -1.43 2.12 0.34; O 101: 0.41 0.63 2.70; O 75: 1.77 2.23 -0.49; O 150: 1.59 -0.75 -2.41; O 112: -1.73 -1.06 -2.19; O 74: -3.20 -0.11 -0.10; O 130: -1.48 -1.96 2.27; O 145: 3.39 -0.30 0.08; Zn 36: -0.16 -1.44 -3.18; O 141: -1.97 1.78 -2.29; O 115: 1.95 -1.68 2.42; O 105: 0.72 2.01 -3.09; Zn 41: -3.07 -1.93 -1.02; Zn 68: -2.71 2.10 1.75; Zn 47: -3.24 -1.19 -3.68", "about_this_form": ["A wider search in r²SCAN has since found a lower form at this site and charge."], "electrons": "one more than O²⁻, OH⁻, H⁻ and H₂ need", "spin's_spread": {"r²SCAN": 0.063, "LAK": 0.066, "HSE06": 0.051}, "atom_with_the_most_spin_in_its_sphere": {"r²SCAN": "Ga 2", "LAK": "Ga 2", "HSE06": "Ga 2"}, "nuclei,_which_are_any_H_and_the_atoms_with_the_most_spin_or_contact_density": [{"nucleus": "⁶⁹Ga of atom 2", "neighbours": "O at 1.86, 1.89, 2.01 and 2.07 Å; nearest metal Zn at 2.84 Å", "from_the_defect_Å": 1.97, "in_the_perfect_film": "O at 1.87, 1.87, 1.90, 2.06 and 2.15 Å; nearest metal Zn at 2.86 Å", "moved_from_there_Å": 0.1, "spin_in_s,_p_and_d": {"r²SCAN": "0.078 0.067 0.005", "LAK": "0.077 0.064 0.004", "HSE06": "0.081 0.069 0.007"}, "isotropic_coupling_MHz": {"r²SCAN": 1514, "LAK": 1530, "HSE06": 1554}, "principal_values_MHz": {"r²SCAN": [1469, 1471, 1600], "LAK": [1481, 1485, 1623], "HSE06": [1508, 1510, 1644]}}, {"nucleus": "¹⁷O of atom 122", "neighbours_(and_how_many_O_each_metal_has)": "Zn at 1.90 Å (3 O), Zn at 1.97 Å (4 O), Ga at 2.07 Å (4 O), Zn at 2.11 Å (4 O)", "from_the_defect_Å": 2.58, "in_the_perfect_film": "Zn at 1.87 Å (3 O), Zn at 2.00 Å (4 O), Zn at 2.01 Å (4 O), Ga at 2.15 Å (5 O)", "moved_from_there_Å": 0.16, "spin_in_s,_p_and_d": {"r²SCAN": "0.010 0.045 0.000", "LAK": "0.010 0.048 0.000", "HSE06": "0.011 0.045 0.000"}, "isotropic_coupling_MHz": {"r²SCAN": -95, "LAK": -95, "HSE06": -100}, "principal_values_MHz": {"r²SCAN": [-86, -86, -114], "LAK": [-86, -86, -112], "HSE06": [-90, -90, -119]}}, {"nucleus": "¹⁷O of atom 112", "neighbours_(and_how_many_O_each_metal_has)": "Zn at 1.89 Å (4 O), Zn at 1.98 Å (4 O), Ga at 2.01 Å (4 O), Zn at 2.12 Å (4 O)", "from_the_defect_Å": 2.99, "in_the_perfect_film": "Zn at 1.89 Å (4 O), Zn at 1.98 Å (4 O), Ga at 2.06 Å (5 O), Zn at 2.09 Å (4 O)", "moved_from_there_Å": 0.05, "spin_in_s,_p_and_d": {"r²SCAN": "0.007 0.036 0.000", "LAK": "0.007 0.040 0.000", "HSE06": "0.007 0.035 0.000"}, "isotropic_coupling_MHz": {"r²SCAN": -63.3, "LAK": -63.4, "HSE06": -63.9}, "principal_values_MHz": {"r²SCAN": [-56.1, -56.2, -77.8], "LAK": [-55.9, -56.4, -77.8], "HSE06": [-56.5, -56.7, -78.5]}}, {"nucleus": "⁶⁷Zn of atom 27", "neighbours": "O at 1.87, 1.94 and 1.95 Å; nearest metal Zn at 2.98 Å", "from_the_defect_Å": 2.09, "in_the_perfect_film": "O at 1.90, 1.97, 1.97 and 2.02 Å; nearest metal Zn at 3.02 Å", "moved_from_there_Å": 0.1, "spin_in_s,_p_and_d": {"r²SCAN": "0.009 0.014 0.011", "LAK": "0.006 0.013 0.013", "HSE06": "0.010 0.015 0.009"}, "isotropic_coupling_MHz": {"r²SCAN": 38.5, "LAK": 27.2, "HSE06": 42.3}, "principal_values_MHz": {"r²SCAN": [33.5, 36.7, 45.4], "LAK": [21.7, 25.2, 34.9], "HSE06": [37.3, 40.1, 49.5]}}, {"nucleus": "⁶⁷Zn of atom 47", "neighbours": "O at 1.92, 1.95, 2.00 and 2.12 Å; nearest metal Zn at 2.77 Å", "from_the_defect_Å": 5.04, "in_the_perfect_film": "O at 1.92, 1.96, 2.01 and 2.09 Å; nearest metal Zn at 2.75 Å", "moved_from_there_Å": 0.05, "spin_in_s,_p_and_d": {"r²SCAN": "0.004 0.003 0.001", "LAK": "0.004 0.003 0.002", "HSE06": "0.003 0.003 0.001"}, "isotropic_coupling_MHz": {"r²SCAN": 17.3, "LAK": 15.4, "HSE06": 14.9}, "principal_values_MHz": {"r²SCAN": [16.5, 16.9, 18.6], "LAK": [14.5, 14.9, 16.9], "HSE06": [14.2, 14.5, 16.1]}}, {"nucleus": "⁶⁷Zn of atom 68", "neighbours": "O at 1.90, 1.94 and 1.96 Å; nearest metal Ga at 2.97 Å", "from_the_defect_Å": 3.85, "in_the_perfect_film": "O at 1.87, 1.94 and 1.96 Å; nearest metal Ga at 2.85 Å", "moved_from_there_Å": 0.22, "spin_in_s,_p_and_d": {"r²SCAN": "0.004 0.002 0.000", "LAK": "0.004 0.002 0.001", "HSE06": "0.004 0.002 0.000"}, "isotropic_coupling_MHz": {"r²SCAN": 19.1, "LAK": 16.0, "HSE06": 17.1}, "principal_values_MHz": {"r²SCAN": [18.5, 18.8, 20.0], "LAK": [15.4, 15.6, 17.0], "HSE06": [16.5, 16.8, 18.0]}}], "ESR_pattern's_standard_deviation_mT": {"whole": {"r²SCAN": 60.5, "LAK": 61.2, "HSE06": 62.1}, "without_the_nucleus_that_adds_most": {"r²SCAN": 1.1, "LAK": 0.8, "HSE06": 0.8}}, "run_times": ["r²SCAN single point with spin, and hyperfine couplings, in VASP (155 atoms): 1,507 s on 16 vCPUs (Intel Xeon).", "LAK single point with spin, and hyperfine couplings, in VASP (155 atoms): 1,106 s on 16 vCPUs (Intel Xeon).", "HSE06 single point with spin, and hyperfine couplings, in VASP (155 atoms): 3,333 s on 32 vCPUs (Intel Xeon)."]}